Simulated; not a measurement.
{"formula": "Mo4Fe2Si5", "space_group": "Ibam", "property": "band gap", "method": {"name": "HSE06, without phonons or spin–orbit coupling", "program": "dft", "known_error": "In our tests HSE06 closed several narrow gaps, of up to 0.3 eV, and an optical one of 0.75 eV. A zero can also be false where the real crystal has a lower symmetry."}, "notes": ["The remaining notes are on the crystal's structure and ground state.", "r²SCAN puts the magnetic metals Cr, Fe and Co too low in energy beside many of their compounds, so one that has been made can seem unstable, most of all where that element is among its competing phases.", "r²SCAN can give a metal moments that are too large, or that the real one lacks, and can choose the wrong order."], "values": {"band_gap_eV": 0.0}, "structure": {"cell": {"a": 7.664, "b": 15.649, "c": 4.837}, "sites": [["Mo", "8j", 0.1196, 0.1431, 0], ["Mo", "8j", 0.2453, 0.4371, 0], ["Fe", "8g", 0, 0.306, 0.25], ["Si", "4a", 0, 0, 0.25], ["Si", "8j", 0.0822, 0.5691, 0], ["Si", "8j", 0.2017, 0.7833, 0]], "relaxed_in": "r²SCAN", "starting_structure": "a calculated one from the Alexandria database"}, "ground_state": {"method": "r²SCAN", "program": "dft", "energy_above_hull_meV_per_atom": 58, "band_gap_eV": 0.0, "magnetic_order": "antiferromagnetic"}, "run_times": {"this_property": ["HSE06 single point with band energies (44 atoms, 24 k-points, bands at 14 k-points, spin-polarised): 5.2 min on 32 vCPUs (Intel Xeon).", "HSE06 single point (44 atoms, 24 k-points, spin-polarised): 2.8 min on 32 vCPUs (Intel Xeon).", "Together these used 4.3 vCPU-hours."]}}